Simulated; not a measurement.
{"formula": "LiSr2(CN2)Br3", "space_group": "Fd-3m", "property": "doping limits", "method": {"name": "r²SCAN supercells of the charged native defects, at one k-point, corrected for their size, and set against HSE06's band edges", "program": "VASP 6.6.1, with our DFT code for the band edges and the permittivity, and pydefect 0.10.1 for the correction", "known_error": "Where two crystals' limits differed by 0.75 eV or more, the one with the lower value had reached the higher measured carrier density in 26 of 26 p-type pairs, mostly against three oxides, and 36 of 47 n-type ones, and in wide gaps the limits can be too hopeful by 0.7 eV or more."}, "notes": ["A limit is the Fermi level at which the first of these native defects costs nothing, and says nothing of whether a dopant dissolves or is shallow. The growth may be as rich in Br as the element is at 0 K, and isn't limited by the hot gas.", "The remaining notes are on the crystal's structure and ground state.", "The gap in r²SCAN is typically 20 to 30% too narrow, by our tests."], "values": {"host_band_gap_eV": 5.22, "p_type_limit_above_valence_band_eV": 2.79, "n_type_limit_below_conduction_band_eV": 0.84, "growth_for_these_limits": "the best for each doping", "are_only_lower_bounds": true}, "structure": {"origin_choice": 2, "cell": {"a": 14.632}, "sites": [["Li", "16c", 0, 0, 0], ["Sr", "32e", 0.2783, 0.2783, 0.2783], ["C", "16d", 0.5, 0.5, 0.5], ["N", "32e", 0.4517, 0.4517, 0.4517], ["Br", "48f", 0.3211, 0.125, 0.125]], "relaxed_in": "r²SCAN", "starting_structure": "a calculated one from the Materials Project"}, "ground_state": {"method": "r²SCAN", "program": "our DFT code", "energy_above_hull_meV_per_atom": 0, "magnetic_order": "none"}, "notes_on_the_results": {"notes": ["The limits are from vacancies of Li, Sr, C, N and Br; the vacancy of a whole CN₂ ion; interstitial Li, Sr, C, N and Br; the antisites N on Li, N on Sr, N on C, Br on N, Br on Li, Br on Sr, Br on C, Li on N, Li on Br, Sr on N, Sr on Br, Sr on Li, C on Br, N on Br, Li on Sr and C on N. Net charges are in brackets, with any spin. With its electrons paired, each is taken at its usual charges, or, if it has none, at growing charges of both signs, up to one that is too great for it, and beyond 4 only as far as its ions' full charges lead. Unpaired electrons are tried where one of those states has a level for them. A listed state needn't be the defect's stable one anywhere in the gap, and at a high charge may include carriers that the host traps beside it. No molecular ion was calculated as an interstitial. The supercell has 72 atoms, and its images lie 10.3 Å apart. There, at one mean-value k-point, away from Γ, VASP relaxed 183 defect structures with PBEsol, and then, with r²SCAN, each defect's best at each charge that it held. A relaxation stops, often at its first step in the second functional, once it is predicted to gain under 4 meV more in the first or 8 meV in the second, and that gain is counted. One that runs out of steps may have up to 50 meV left. The size correction (after Kumagai and Oba) uses a static permittivity of 12.5.", "Aligned by the mean electrostatic potential, HSE06's valence-band top lies 0.56 eV below r²SCAN's, and its conduction-band bottom 0.04 eV below r²SCAN's, whose gap is 4.70 eV with the supercell's settings. The chemical potentials are bounded by the crystal's competing phases, calculated in our DFT code with r²SCAN at 0 K, and by N₂ at 1000 K and 1 bar, with free energies from CODATA and the NIST-JANAF tables. Any lower form of its own formula is ignored.", "p-type limit: 2.79 eV, counted from the valence-band top into the gap. With the Fermi level there, interstitial Li (+) costs nothing. This is in the growth that favours p-type doping most, with chemical potentials, counted from the elements at 0 K, of −1.05 eV for Li, −2.11 eV for Sr, 0.00 eV for C, −1.03 eV for N and −2.57 eV for Br, in equilibrium with elemental C, N₂ gas at 1000 K and 1 bar, solid Sr₂(CN₂)Br₂ from OQMD and solid SrBr₂ from the Materials Project. The limit depends on how stable solid Sr₂(CN₂)Br₂ really is, for which only a predicted structure was used.", "In that growth, with the Fermi level at the valence-band top, the formation energies, in the order in which the donors would pin it, are −2.79 eV for interstitial Li (+), −2.42 eV for Sr on Li (+), −4.65 eV for Li on Br (2+), −2.26 eV for the Br vacancy (+), −4.41 eV for interstitial Sr (2+), −4.23 eV for the CN₂ vacancy (2+), −1.85 eV for the N vacancy (+), −5.47 eV for Sr on Br (3+), −3.51 eV for Li on N (2+), −2.84 eV for Sr on Br (2+, spin 1/2), −1.12 eV for Li on Br (+, spin 1/2), −3.18 eV for Sr on N (3+), −0.98 eV for the CN₂ vacancy (+, spin 1/2), −0.17 eV for Sr on N (2+, spin 1/2), 0.07 eV for interstitial Sr (+, spin 1/2), 0.17 eV for N on C (+), 0.38 eV for Li on N (+, spin 1/2), 0.94 eV for C on Br (2+, spin 1/2), 1.76 eV for Br on N (2+), 0.89 eV for Sr on Br (+), 3.81 eV for interstitial C (2+), 2.07 eV for Br on C (+), 2.32 eV for C on Br (+), 2.67 eV for Br on N (+, spin 1/2), 3.13 eV for interstitial Br (+), 3.57 eV for Sr on N (+), 7.23 eV for N on Li (2+), 4.07 eV for interstitial N (+, spin 1), 4.79 eV for interstitial C (+, spin 1/2), 6.98 eV for N on Sr (+), 7.05 eV for N on Li (+, spin 1/2) and 8.26 eV for Br on Sr (+). Where a defect costs more at a greater charge, by these energies it never takes that charge with the Fermi level in the gap. For C on Br (5+) there is only a rough estimate from PBEsol, by which it would pin the Fermi level later. Interstitial Li (+) has 6 Br at 2.73 to 2.77 Å.", "n-type limit: 0.84 eV, counted from the conduction-band bottom into the gap. With the Fermi level there, the Li vacancy (−) costs nothing. This is in the growth that favours n-type doping most, with chemical potentials, counted from the elements at 0 K, of −0.04 eV for Li, −0.38 eV for Sr, −0.19 eV for C, −1.87 eV for N and −3.45 eV for Br, in equilibrium with solid LiBr from the Materials Project, solid Li₄C₃ from OQMD, solid Li₅NBr₂ from the Materials Project and solid Sr₂NBr from the Materials Project. The limit depends on how stable solid Li₄C₃ really is, for which only a predicted structure was used.", "In that growth, with the Fermi level at the conduction-band bottom, the formation energies, in the order in which the acceptors would pin it, are −0.84 eV for the Li vacancy (−), −0.47 eV for Li on Sr (−), −0.35 eV for C on N (−), −0.22 eV for N on Br (2−), 0.04 eV for the Sr vacancy (2−), 0.20 eV for the Br vacancy (−), 0.65 eV for Br on Sr (3−), 1.22 eV for the C vacancy (4−), 0.93 eV for C on Br (3−), 0.73 eV for the N vacancy (2−, spin 1/2), 1.22 eV for the N vacancy (3−), 1.47 eV for Li on Br (3−, spin 1/2), 1.48 eV for the C vacancy (3−, spin 1/2), 1.18 eV for Br on Li (2−), 1.77 eV for interstitial N (3−), 1.43 eV for Li on Br (2−), 2.94 eV for Li on Br (4−), 1.59 eV for C on Br (2−, spin 1/2), 1.72 eV for Li on N (2−), 0.89 eV for the N vacancy (−, spin 1), 1.96 eV for interstitial N (2−, spin 1/2), 3.63 eV for N on Sr (3−), 1.22 eV for interstitial Br (−), 4.89 eV for Li on N (4−), 3.81 eV for Sr on Br (3−), 1.44 eV for Li on Br (−, spin 1/2), 2.93 eV for Sr on Br (2−, spin 1/2), 1.62 eV for Li on N (−, spin 1/2), 1.77 eV for N on Br (−, spin 1/2), 5.51 eV for Br on C (3−), 3.99 eV for N on Li (2−), 5.54 eV for N on Sr (2−, spin 1/2), 2.77 eV for C on Br (−, spin 1), 3.16 eV for interstitial N (−), 3.19 eV for Sr on Br (−, spin 1), 6.63 eV for Br on C (2−, spin 1/2), 3.91 eV for the Sr vacancy (−, spin 1/2), 4.39 eV for Br on Li (−, spin 1/2), 5.57 eV for N on Li (−, spin 1/2), 7.40 eV for Br on C (−), 7.47 eV for Br on Sr (−) and 8.53 eV for N on Sr (−). Where a defect costs more at a greater charge, by these energies it never takes that charge with the Fermi level in the gap. For N on Sr (5−), Br on C (5−), a lower form of Li on Br (4−), Sr on N (−) and Sr on N (3−) there is only a rough estimate from PBEsol, by which each would pin the Fermi level later. Around the Li vacancy (−), its 6 nearest Br (at first 2.79 Å away) move about 0.15 Å outwards.", "HSE06 often falls short in a gap this wide. DD-RSH-CAM, a hybrid whose exact exchange follows the crystal's screening in r²SCAN, puts the band edges 6.7 eV apart, by our DFT code and without spin–orbit coupling. With its edges in place of HSE06's, the same defects would give a p-type limit of 3.71 eV and an n-type limit of 1.41 eV. In our tests on four oxides and nitrides, published n-type limits lay within about 0.2 eV of DD-RSH-CAM's, and three p-type ones between the two hybrids'.", "The N vacancy (3+), the N vacancy (2+), interstitial N (3+), interstitial N (2+), interstitial Br (2+), interstitial C (4+), interstitial C (3+), N on Li (4+), N on Li (3+), Br on Li (2+), Br on Li (+), Br on Sr (3+), Br on Sr (2+), Br on C (3+), Br on C (2+), Li on N (4+), Li on N (3+), Li on Br (4+), Li on Br (3+), Sr on N (5+) and Sr on N (4+) are left out, since each doesn't hold that charge here, and takes electrons from the valence band or from distant atoms. Br on Li (4−) and Br on Li (3−) are left out, since each doesn't hold that charge here, and gives electrons to the conduction band or to distant atoms. N on Sr (3+), C on Br (3+), N on Li (4−), Br on Sr (2−) and Li on N (3−) are left out, since each gave no energy, so a limit may in truth lie deeper in the gap. Whether a defect holds a charge was tested only in PBEsol or r²SCAN, so a state that is left out might be held with the Fermi level between r²SCAN's band edge and HSE06's. One of the runs for each of C on Br (5+), interstitial N (3−), N on Sr (3−) and Li on Br (4−) gave no usable energy, so a cheaper form may have been missed."]}, "run_times": {"this_property": ["Our DFT code, r²SCAN single point (36 atoms, 16 k-points): 15 s on 4 vCPUs (Intel Xeon).", "Our DFT code, HSE06 single point (36 atoms, 2×2×2 k-mesh): 86 s on 16 vCPUs (Intel Xeon).", "Our DFT code, r²SCAN single point with band energies (36 atoms, 3×3×3 k-mesh, bands at 4 k-points): 48 s on 4 vCPUs (Intel Xeon).", "Our DFT code, r²SCAN DFPT Γ-point phonons, permittivity and Born charges with their ground state (36 atoms, 16 k-points, further k-points of its own for the field's response): 2.1 min on 16 vCPUs (Intel Xeon).", "pydefect, finite-size charge corrections, 252 runs: 2 to 4 s each on 4 vCPUs, summing to 9.8 min.", "Our DFT code, r²SCAN DFPT permittivity and Born charges with their ground state (36 atoms, 16 k-points, further k-points of its own for the field's response): 19 s on 16 vCPUs (AMD EPYC).", "Our DFT code, RPA@r²SCAN dielectric matrix at one q-point with its ground state (36 atoms, 1 k-point, 3,267 empty bands, 100 eV screening cutoff): 3.4 min on 16 vCPUs (Intel Xeon).", "Our DFT code, DD-RSH-CAM single point (36 atoms, 2×2×2 k-mesh): 3.0 min on 16 vCPUs (Intel Xeon).", "Its runs, timed or not, include those on the perfect crystal, and any on an element, but not those behind its hull of competing phases."]}}